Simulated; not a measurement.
{"formula": "SrGeN2", "space_group": "P2_1/c", "property": "band gap", "method": {"name": "HSE06, without phonons or spin–orbit coupling, but for the values that name the coupling", "program": "dft", "known_error": "In our tests on 150 semiconductors to which it gave 1 to 4 eV, HSE06 missed the measured gap by 0.3 eV on average, and was up to about 1 eV too narrow in ionic ones."}, "notes": ["HSE06's band edges were sought on its k-mesh, at points where the ground state's bands lie at or near their edges, and where its own levels pointed to a narrower gap. So a place that symmetry doesn't fix is usually taken from those bands, and is only rough.", "Coordinates of k are in the reciprocal axes of the conventional cell."], "values": {"band_gap_eV": 3.94, "gap_type": "indirect", "valence_top_at": "near k = (0.15, 0.43, −0.14)", "conduction_bottom_at": "Γ", "least_direct_gap_eV": 4.01, "least_direct_gap_at": "Γ", "band_gap_with_spin_orbit_eV": 3.94}, "structure": {"cell": {"a": 5.958, "b": 7.81, "c": 5.611, "beta": 111.27}, "sites": [["Sr", "4e", 0.1542, 0.0956, 0.3255], ["Ge", "4e", 0.399, 0.6441, 0.4078], ["N", "4e", 0.2731, 0.0795, 0.9237], ["N", "4e", 0.2954, 0.6821, 0.0605]], "relaxed_in": "r²SCAN", "starting_structure": "a calculated one from the Open Quantum Materials Database"}, "ground_state": {"method": "r²SCAN", "program": "dft", "energy_above_hull_meV_per_atom": 30, "band_gap_eV": 3.21, "magnetic_order": "none"}, "notes_on_the_results": {"notes": ["Spin–orbit coupling doesn't change the gap in r²SCAN on this structure, and so is taken not to change HSE06's.", "The remaining notes are on the crystal's structure and ground state.", "The crystal lies 30 meV per atom above another structure of this formula, one from Alexandria in space group C2/c."]}, "run_times": {"this_property": ["HSE06 single point with band energies (16 atoms, 24 k-points, bands at 6 k-points): 18 s on 16 vCPUs (AMD EPYC).", "r²SCAN+SOC single point with band energies (16 atoms, 40 k-points, with a search for the band edges over many further k-points): 15 s on 16 vCPUs (AMD EPYC).", "Together these used 8.8 vCPU-minutes.", "Of these, the runs added for a study of the band edges with spin–orbit coupling (methods run: r²SCAN+SOC) used 4.0 vCPU-minutes.", "A calculation may also rest on runs that weren't added for it."]}}